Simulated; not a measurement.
{"formula": "Ta4CoP", "space_group": "P4/mcc", "property": "phonon spectrum", "method": {"name": "harmonic phonons by finite displacements in r²SCAN", "program": "The DFT code for the forces and phonopy 4.13 for the interpolation, with our own scripts for the force constants and sums", "known_error": "In our tests on crystals that r²SCAN makes metals without moments, the entropy at 298 K was typically 2% from the measured one and at worst 13% too low (13 crystals), the highest optical frequency at Γ, without any longitudinal shift, typically 4% and at worst 14% (14), and the zone's boundary wasn't tested."}, "notes": ["The force constants are from frozen waves at 7 distinct wavevectors, on a superlattice that is at least 15 Å across.", "The electrons are smeared by 0.15 eV, which weakens any anomaly that comes from the Fermi surface.", "The sums over the modes are given whether or not the crystal survives to each temperature, and leave out anharmonicity, thermal expansion and the electrons' part.", "The k-points can move a metal's low modes far: in our tests a denser mesh raised one by half in one metal, and made a large imaginary one real in another.", "An instability that the Fermi surface causes between the calculated wavevectors could be missed, as could a weak one to a uniform strain.", "The Debye temperature is that of a Debye spectrum with the same mean frequency, and can lie far from the usual one, which rests on the sound waves.", "The dispersion's lines are in the reciprocal axes of the conventional cell, and run from Γ up to the wave that doubles the primitive cell. A point with * is interpolated, which is least sure for the lowest branches, and can make a real mode imaginary.", "The values leave out spin–orbit coupling.", "The remaining notes are on the crystal's structure and ground state.", "A real form can lie above another if it is made at high pressure or temperature. DFT can also misrank two forms, as r²SCAN puts rutile above anatase, and hcp Co above bcc.", "r²SCAN puts the magnetic metals Cr, Fe and Co too low in energy beside many of their compounds, so one that has been made can seem unstable, most of all where that element is among its competing phases."], "values": {"has_imaginary_modes": false, "highest_frequency_cm-1": 367, "optical_frequencies_at_gamma_cm-1": [88, 88, 106, 108, 108, 120, 120, 120, 121, 135, 135, 135, 140, 140, 142, 142, 158, 163, 172, 180, 192, 200, 235, 235, 248, 250, 250, 338, 339, 339, 348, 348, 367], "frequencies_at_zone_boundary_cm-1": {"X": [61, 67, 74, 83, 100, 102, 111, 113, 113, 117, 122, 128, 129, 130, 132, 139, 143, 143, 147, 159, 168, 170, 173, 188, 193, 222, 234, 250, 250, 257, 337, 343, 344, 346, 353, 359], "Z": [81, 81, 81, 81, 102, 102, 118, 118, 118, 118, 122, 122, 129, 129, 129, 129, 142, 142, 144, 144, 171, 171, 182, 182, 249, 249, 249, 249, 299, 299, 303, 303, 332, 332, 332, 332], "M": [86, 90, 93, 93, 94, 94, 95, 99, 108, 128, 128, 129, 129, 130, 137, 138, 139, 150, 158, 159, 159, 168, 177, 177, 194, 226, 226, 245, 258, 258, 341, 341, 344, 344, 353, 356], "R": [88, 88, 95, 95, 110, 110, 110, 110, 116, 116, 124, 124, 129, 129, 132, 132, 142, 142, 155, 155, 170, 170, 174, 174, 240, 240, 244, 244, 296, 296, 303, 303, 333, 333, 334, 334], "A": [92, 92, 94, 94, 101, 101, 101, 101, 121, 121, 121, 121, 125, 125, 128, 128, 151, 151, 167, 167, 169, 169, 169, 169, 242, 242, 242, 242, 297, 297, 303, 303, 333, 333, 333, 333]}, "dispersion_cm-1": {"(ζ, 0, 0)": {"ζ = 0": [0, 0, 0, 88, 88, 106, 108, 108, 120, 120, 120, 121, 135, 135, 135, 140, 140, 142, 142, 158, 163, 172, 180, 192, 200, 235, 235, 248, 250, 250, 338, 339, 339, 348, 348, 367], "ζ = 1/4*": [38, 39, 70, 84, 93, 104, 109, 109, 111, 119, 122, 123, 126, 131, 134, 140, 142, 146, 155, 157, 161, 173, 177, 189, 196, 229, 234, 249, 250, 254, 338, 341, 344, 346, 347, 365], "ζ = 1/2": [61, 67, 74, 83, 100, 102, 111, 113, 113, 117, 122, 128, 129, 130, 132, 139, 143, 143, 147, 159, 168, 170, 173, 188, 193, 222, 234, 250, 250, 257, 337, 343, 344, 346, 353, 359]}, "(ζ, ζ, 0)": {"ζ = 0": [0, 0, 0, 88, 88, 106, 108, 108, 120, 120, 120, 121, 135, 135, 135, 140, 140, 142, 142, 158, 163, 172, 180, 192, 200, 235, 235, 248, 250, 250, 338, 339, 339, 348, 348, 367], "ζ = 1/4*": [54, 57, 89, 90, 90, 101, 107, 108, 112, 117, 117, 122, 133, 135, 136, 137, 139, 144, 156, 157, 163, 175, 175, 186, 195, 229, 230, 248, 252, 255, 340, 340, 345, 345, 348, 363], "ζ = 1/2": [86, 90, 93, 93, 94, 94, 95, 99, 108, 128, 128, 129, 129, 130, 137, 138, 139, 150, 158, 159, 159, 168, 177, 177, 194, 226, 226, 245, 258, 258, 341, 341, 344, 344, 353, 356]}, "(0, 0, ζ)": {"ζ = 0": [0, 0, 0, 88, 88, 106, 108, 108, 120, 120, 120, 121, 135, 135, 135, 140, 140, 142, 142, 158, 163, 172, 180, 192, 200, 235, 235, 248, 250, 250, 338, 339, 339, 348, 348, 367], "ζ = 1/4*": [46, 46, 79, 94, 94, 105, 109, 109, 117, 119, 120, 120, 129, 129, 136, 141, 141, 144, 144, 151, 162, 178, 180, 184, 237, 240, 240, 251, 251, 269, 329, 334, 334, 341, 341, 347], "ζ = 1/2": [81, 81, 81, 81, 102, 102, 118, 118, 118, 118, 122, 122, 129, 129, 129, 129, 142, 142, 144, 144, 171, 171, 182, 182, 249, 249, 249, 249, 299, 299, 303, 303, 332, 332, 332, 332]}}, "density_of_states": {"bin_width_cm-1": 20, "percent_of_modes": [0, 0, 1, 3, 9, 15, 17, 9, 11, 2, 1, 5, 8, 1, 1, 1, 9, 6, 0]}, "mean_frequency_cm-1": 182, "mean_frequency_by_element_cm-1": {"Ta": 131, "Co": 248, "P": 317}, "debye_temperature_of_the_mean_frequency_K": 348, "widest_gap_cm-1": 0, "zero_point_energy_meV_per_atom": 33.8, "vibrational_free_energy_meV_per_atom": {"50 K": 33, "100 K": 30, "200 K": 12, "298 K": -16, "600 K": -145, "1000 K": -375}, "vibrational_entropy_J_per_K_mol_atoms": {"50 K": 2.7, "100 K": 10.2, "200 K": 23.0, "298 K": 31.9, "600 K": 48.7, "1000 K": 61.3}, "isochoric_heat_capacity_J_per_K_mol_atoms": {"50 K": 6.6, "100 K": 15.0, "200 K": 21.3, "298 K": 23.1, "600 K": 24.5, "1000 K": 24.8}, "isochoric_specific_heat_at_298_K_J_per_g_K": 0.171, "mean_on_site_force_constant_N_per_m": {"Ta": 201, "Co": 225, "P": 188}, "rms_displacement_along_one_axis_at_298_K_Å": {"Ta": 0.057, "Co": 0.056, "P": 0.061}, "rms_displacement_along_one_axis_at_0_K_Å": {"Ta": 0.028, "Co": 0.035, "P": 0.043}, "rms_displacement_by_axis_at_298_K_Å": {"Ta": {"c": 0.059, "perpendicular to c": 0.056}, "Co": {"c": 0.05, "perpendicular to c": 0.058}, "P": {"c": 0.062, "perpendicular to c": 0.06}}}, "structure": {"cell": {"a": 6.109, "c": 4.967}, "sites": [["Ta", "8m", 0.1566, 0.3319, 0], ["Co", "2a", 0, 0, 0.25], ["P", "2c", 0.5, 0.5, 0.25]], "relaxed_in": "r²SCAN", "starting_structure": "a calculated one from the Materials Project"}, "ground_state": {"method": "r²SCAN", "program": "dft", "energy_above_hull_meV_per_atom": 109, "magnetic_order": "none"}, "notes_on_the_results": {"notes": ["The zone's boundary is listed only where a wave doubles the cell. The softest mode there has 93% of its kinetic energy on Ta, and moves the atoms mostly along c. Ta moves furthest.", "The spectrum has no gap wider than 6 cm⁻¹.", "The remaining notes are on the crystal's structure and ground state.", "The crystal lies 109 meV per atom above another structure of this formula, one built by analogy with a form of Ta₄CoNi, in space group I422."]}, "run_times": {"this_property": ["r²SCAN single point (12 atoms, 512 k-points): 28 s on 4 vCPUs (AMD EPYC).", "r²SCAN single point, 38 runs: from 27 s (12 atoms, 512 k-points) to 3.5 min (48 atoms, 128 k-points) on 16 vCPUs (AMD EPYC), summing to 64 min.", "phonopy, phonon spectrum and thermal properties from given force constants (12 atoms): 2 s on 4 vCPUs (AMD EPYC).", "phonopy, phonon density of states from given force constants (12 atoms): 2 s on 4 vCPUs (AMD EPYC).", "phonopy, phonon dispersion from given force constants (12 atoms): 2 s on 4 vCPUs (AMD EPYC).", "Together these used 17 vCPU-hours."]}}